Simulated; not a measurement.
{"formula": "ScZrPtCu", "space_group": "F-43m", "property": "Bader charges", "method": {"name": "r²SCAN, with Bader's analysis of the density", "program": "our DFT code", "known_error": "In our tests on over 100 crystals, our DFT code's and VASP's mean charges of an element differed by 0.01 e in the median, and by about 0.3 e at most, in perchlorates, where our DFT code's match a calculation with all the electrons."}, "notes": ["A Bader charge is not an oxidation state: in a salt it's usually smaller, and in an alloy it also counts how the atoms share the space.", "Our own script averages the atoms' charges, and gives any maximum of the density on a bond between two like atoms of a non-metal or metalloid to those atoms.", "Electrons between the atoms, as in an electride, count as an atom's unless the density has a maximum there.", "The values leave out spin–orbit coupling."], "values": {"mean_charges_e": {"Sc": 1.62, "Zr": 1.58, "Pt": -2.29, "Cu": -0.91}, "mean_basin_volumes_Å3": {"Sc": 10.6, "Zr": 14.3, "Pt": 27.8, "Cu": 18.2}}, "structure": {"cell": {"a": 6.568}, "sites": [["Sc", "4a", 0, 0, 0], ["Zr", "4b", 0.5, 0.5, 0.5], ["Pt", "4c", 0.25, 0.25, 0.25], ["Cu", "4d", 0.75, 0.75, 0.75]], "relaxed_in": "r²SCAN", "starting_structure": "a calculated one from the Open Quantum Materials Database"}, "ground_state": {"method": "r²SCAN", "program": "our DFT code", "energy_above_hull_meV_per_atom": 66, "magnetic_order": "none"}, "run_times": {"this_property": ["Our DFT code, r²SCAN single point with Bader charges (4 atoms, 14×14×14 k-mesh): 13 s on 4 vCPUs (AMD EPYC)."]}}